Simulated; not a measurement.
{"formula": "SrSc2O4", "space_group": "Pnma", "property": "point defect", "of": {"defect": "Cl on O's site", "site": ["O", "4c", 0.2925, 0.25, 0.8403]}, "method": {"name": "HSE06 supercell at one k-point, with the atoms held where r²SCAN left them after a search in PBEsol, and corrected for its size", "program": "VASP 6.6.1, with our DFT code for the band gap and the permittivities, and pydefect 0.10.1 for the correction"}, "notes": ["Only the nearest neighbours are listed, so longer bonds may be left out.", "The remaining notes are on the crystal's structure and ground state.", "The gap in r²SCAN is typically 20 to 30% too narrow, by our tests."], "caution": "Some of these results are doubtful; see the notes after them.", "structure": {"cell": {"a": 9.696, "b": 3.186, "c": 11.295}, "sites": [["Sr", "4c", 0.2447, 0.25, 0.1537], ["Sc", "4c", 0.0697, 0.25, 0.39], ["Sc", "4c", 0.0787, 0.25, 0.8939], ["O", "4c", 0.0745, 0.25, 0.5737], ["O", "4c", 0.2925, 0.25, 0.8403], ["O", "4c", 0.3835, 0.25, 0.5205], ["O", "4c", 0.4782, 0.25, 0.2834]], "relaxed_in": "r²SCAN", "starting_structure": "a calculated one from the Alexandria database"}, "values": {"host_band_gap_eV": 5.15, "stable_charges": [1, 0], "further_charges_may_be_stable": true, "transition_levels": [{"charges": "+1/0", "above_valence_band_eV": null, "below_conduction_band_eV": null}]}, "ground_state": {"method": "r²SCAN", "program": "our DFT code", "energy_above_hull_meV_per_atom": 0, "magnetic_order": "none"}, "notes_on_the_results": {"notes": ["Charges from +1 to −1 were calculated, in a supercell of 84 atoms whose images lie 9.6 Å apart. There, at one mean-value k-point, away from Γ, VASP relaxed twelve defect structures with PBEsol, and then, with r²SCAN, the best at each charge that the defect held. A relaxation stops, often at its first step in the second functional, once it is predicted to gain under 4 meV more in the first or 8 meV in the second, and that gain is counted. One that runs out of steps may have up to 50 meV left. The size correction (after Kumagai and Oba) uses a static permittivity of 16 to 21 by axis. Of three sites it is on the one that is lowest at a charge of +1, by 0.18 and 0.44 eV in PBEsol. Its other charges were started only there, and on another site its levels may differ. Of the four sites that O has, only three were calculated.", "VASP then ran HSE06 on two of the defect's structures and on the perfect cell, with the atoms held. Those are the states that were stable in r²SCAN or might become so, and the hybrid hasn't tested any other charge. The valence-band top is the perfect cell's highest level, moved by r²SCAN's step from its k-point to the true top, and the gap of 5.2 eV is HSE06's by our DFT code.", "As the Fermi level rises through the gap, the defect's charge goes from +1 to 0. (+1/0) isn't settled: at a charge of 0, the study in r²SCAN, with self-interaction taken out, traps its electron, and the hybrid binds it less than that study does, and by under 0.6 eV if at all, on a structure from that study. It isn't known whether the defect can turn negative.", "Counting from the valence-band top, the study from r²SCAN's energies, in the same gap, has (+1/0) at 4.62 eV. That study's energy at a charge of 0 isn't plain r²SCAN's, whose self-interaction tends to spread a carrier. The trapped electron's energy is taken from its orbital, as calculated in the same structure without that carrier.", "At a charge of +1, it has 3 Sc at 2.42 to 2.47 Å and 2 Sr at 2.78 Å, where O had 3 Sc at 2.16 Å and 2 Sr at 2.67 Å.", "With self-interaction taken out, the study in r²SCAN traps an electron 0.54 eV from the conduction-band bottom, at a charge of 0. Methods can differ by half an eV or more on such a carrier, even on one structure.", "At a charge of −1 the extra electrons spread widely from each of the search's usual starting structures that settled in PBEsol, whose conduction band lies too low. So four distorted starting structures were relaxed again at a k-point where that band lies 0.66 eV higher. None gave a settled structure with those electrons localised in the gap. A DX centre isn't ruled out.", "These further numbers aren't settled. A state at a charge of 0 isn't counted, since a carrier is bound less than in r²SCAN with its self-interaction taken out. If it is counted, then by HSE06's own states, at +1 and 0, (+1/0) lies 0.05 eV below the conduction-band bottom. The energy of so spread an electron depends on the cell. At its one k-point, the perfect crystal's lowest empty level lies 0.28 eV above the conduction-band bottom, and the electron gains up to 0.12 eV by exchange with itself.", "No starting structure put a second electron into the first one's distortion, so a state with two may lie lower than any here, which would deepen its level or add one.", "HSE06 often makes so wide a gap too narrow, by a few tenths of an eV or, in the widest, by over 2 eV, so levels may lie further from one edge or both than is given, and one just inside the true gap may be missed.", "The remaining notes are on the crystal's structure and ground state.", "Only estimates put some other structures of this formula higher, so one may still be lower. They rest partly on a stored DFT result in ABINIT's r²SCAN, shifted by a fit to the scale of our DFT code's r²SCAN, and partly on a structure that a learned potential relaxed, and DFT didn't."], "on_the_method": {"known_error": "Twenty donors' levels were 0.13 eV from measured ones on average, but the eight deeper than 0.1 eV were 0.3 off and the worst 1.2."}}, "run_times": {"this_property": ["Our DFT code, r²SCAN single point (28 atoms, 24 k-points): 12 s on 4 vCPUs (AMD EPYC).", "Our DFT code, HSE06 single point with band energies (28 atoms, 24 k-points, bands at 1 k-point): 1.9 min on 16 vCPUs (AMD EPYC).", "Our DFT code, r²SCAN single point with band energies (28 atoms, 81 k-points, bands at 4 k-points): 7 s on 16 vCPUs (AMD EPYC).", "Our DFT code, r²SCAN DFPT Γ-point phonons, permittivity and Born charges with their ground state (28 atoms, 24 k-points, further k-points of its own for the field's response): 60 s on 16 vCPUs (AMD EPYC).", "pydefect, finite-size charge corrections, 16 runs: 2 to 5 s each on 4 vCPUs (AMD EPYC), summing to 50 s.", "Its runs, timed or not, include those on the perfect crystal, and the semilocal search for the defect's structures."]}}